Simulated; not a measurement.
{"formula": "C10H17NO5S", "space_group": "P-1", "property": "relaxed structure and formation energy", "method": {"name": "r²SCAN+rVV10", "program": "dft", "known_error": "On molecular and organic crystals with hydrogen in our tests, none with a Hubbard U, it put 14 formation energies 0.1 eV per atom below their measured enthalpies, and made volumes 5% too small, on average. Its competing phases and elements may have used any of our builds. Put on one zero, their energies agreed within 0.13 meV per atom in nine of ten, but about one magnetic run in fifty ended in another state."}, "notes": ["The hull is built from a list of measured and predicted phases of these elements, in the same method. Most of those were relaxed by a learned potential and then loosely by DFT, which in a few left the potential's cell as it was.", "The formation energy leaves out zero-point energy, which matters with so much hydrogen, and in our tests those of compounds rich in N–H bonds lay 0.06 to 0.19 eV per atom below their measured enthalpies.", "The cohesive energy is relative to free atoms, and not to free molecules.", "An organic compound can lie far above the hull and still keep, since its bonds change only over high barriers.", "The groups are judged by their atoms' distances, and leave out bonds to metals.", "A label such as C1 counts that element's sites, in the structure's order.", "The formation energy is relative to graphite, H₂ molecules, O₂ molecules, N₂ molecules and orthorhombic S₈.", "Our list of phases has no other structure of this formula, so none was compared.", "In a crystal of molecules, the gap in r²SCAN+rVV10 was typically 35 to 45% narrower than by G₀W₀ in our tests."], "structure": {"cell": {"a": 7.513, "b": 8.604, "c": 9.879, "alpha": 76.01, "beta": 77.97, "gamma": 69.75}, "sites": [["C", "2i", -0.0008, 0.1143, 0.26], ["C", "2i", 0.1127, 0.7686, 0.8571], ["C", "2i", 0.1714, 0.9762, 0.2055], ["C", "2i", 0.2356, 0.739, 0.4291], ["C", "2i", 0.297, 0.8735, 0.3177], ["C", "2i", 0.3333, 0.4041, 0.1267], ["C", "2i", 0.3621, 0.4631, 0.2477], ["C", "2i", 0.401, 0.967, 0.3688], ["C", "2i", 0.4022, 0.6897, 0.3185], ["C", "2i", 0.4247, 0.0047, 0.7296], ["H", "2i", 0.0221, 0.7043, 0.9344], ["H", "2i", 0.0449, 0.1904, 0.3117], ["H", "2i", 0.0918, 0.9459, 0.6585], ["H", "2i", 0.1085, 0.7119, 0.4194], ["H", "2i", 0.1205, 0.8935, 0.1655], ["H", "2i", 0.1625, 0.8381, 0.9128], ["H", "2i", 0.2371, 0.6723, 0.8157], ["H", "2i", 0.2439, 0.5066, 0.0581], ["H", "2i", 0.2566, 0.0329, 0.1156], ["H", "2i", 0.2645, 0.7214, 0.5355], ["H", "2i", 0.2681, 0.3041, 0.1649], ["H", "2i", 0.3018, 0.0899, 0.387], ["H", "2i", 0.3938, 0.4107, 0.5411], ["H", "2i", 0.3915, 0.8995, 0.7097], ["H", "2i", 0.4472, 0.8992, 0.4705], ["H", "2i", 0.4403, 0.9827, 0.8408], ["H", "2i", 0.4716, 0.3548, 0.0642], ["O", "2i", 0.0583, 0.4311, 0.7049], ["O", "2i", 0.2518, 0.1468, 0.703], ["O", "2i", 0.2751, 0.2813, 0.8881], ["O", "2i", 0.3712, 0.6218, 0.211], ["O", "2i", 0.3815, 0.3785, 0.3648], ["N", "2i", 0.4072, 0.3856, 0.6462], ["S", "2i", 0.2364, 0.318, 0.7459]], "relaxed_in": "r²SCAN+rVV10", "before_relaxation": {"source": "a measured one from the Crystallography Open Database", "space_group": "P-1", "cell": {"a": 7.656, "b": 8.768, "c": 10.029, "alpha": 77.29, "beta": 78.94, "gamma": 69.36}, "sites": [["C", "2i", 0.0038, 0.1069, 0.2537], ["C", "2i", 0.1077, 0.7866, 0.863], ["C", "2i", 0.1755, 0.9682, 0.2046], ["C", "2i", 0.2402, 0.7408, 0.4255], ["C", "2i", 0.299, 0.8709, 0.3164], ["C", "2i", 0.3284, 0.4086, 0.1283], ["C", "2i", 0.3645, 0.465, 0.2473], ["C", "2i", 0.3992, 0.9655, 0.3673], ["C", "2i", 0.4044, 0.6894, 0.318], ["C", "2i", 0.4292, 0.0106, 0.7272], ["H", "2i", 0.0269, 0.7372, 0.9374], ["H", "2i", 0.046, 0.1749, 0.2981], ["H", "2i", 0.0764, 0.9423, 0.6768], ["H", "2i", 0.1279, 0.714, 0.4214], ["H", "2i", 0.13, 0.8936, 0.1725], ["H", "2i", 0.1518, 0.855, 0.9031], ["H", "2i", 0.2191, 0.7006, 0.8256], ["H", "2i", 0.2464, 0.5004, 0.0717], ["H", "2i", 0.2491, 0.0149, 0.1304], ["H", "2i", 0.2656, 0.7247, 0.5229], ["H", "2i", 0.2763, 0.32, 0.1612], ["H", "2i", 0.3107, 0.0782, 0.3753], ["H", "2i", 0.3907, 0.4325, 0.5597], ["H", "2i", 0.4022, 0.9148, 0.71], ["H", "2i", 0.4391, 0.9063, 0.4589], ["H", "2i", 0.4429, 0.9983, 0.8218], ["H", "2i", 0.4485, 0.3699, 0.0676], ["O", "2i", 0.0666, 0.4294, 0.6999], ["O", "2i", 0.2589, 0.1513, 0.6987], ["O", "2i", 0.2777, 0.2866, 0.8808], ["O", "2i", 0.3742, 0.6205, 0.2116], ["O", "2i", 0.3865, 0.3835, 0.3606], ["N", "2i", 0.4074, 0.3834, 0.6466], ["S", "2i", 0.2413, 0.3194, 0.7416]]}}, "values": {"formation_energy_eV_per_atom": -0.357, "energy_above_hull_meV_per_atom": 204, "cohesive_energy_eV_per_atom": 4.44, "band_gap_eV": 5.06, "gap_is_direct": false, "least_direct_gap_eV": 5.08, "density_g_per_cm3": 1.52, "volume_Å3_per_atom": 8.47, "magnetic_order": "none", "covalent_groups_of_non_metals_per_formula_unit": {"C10H17NO5S": 1}, "dimensions_of_bonding": 0, "is_polar": false, "nearest_neighbours_Å": {"H–N": 1.03, "C–H": 1.08, "C–O": 1.22, "O–S": 1.43, "C–C": 1.49}, "neighbours": {"C1, C3, C4 and C8": "2 H at 1.08 to 1.10 Å (106 to 116° apart) and 2 C at 1.49 to 1.53 Å (C–C–C 60 to 115°)", "C2 and C6": "3 H at 1.09 Å and 1 C at 1.49 to 1.52 Å", "C5": "4 C (1 at 1.50, 1 at 1.51 and 2 at 1.52 Å)", "C7": "2 O at 1.22 and 1.35 Å (123° apart) and 1 C at 1.49 Å", "C9": "1 O at 1.42 Å, 1 N at 1.43 Å and 2 C at 1.49 and 1.50 Å", "C10": "2 H at 1.09 Å (109° apart), 1 O at 1.46 Å and 1 C at 1.51 Å (O–C–C 112°)", "H1, H2, H3, H4, H5, H6, H7, H8, H9, H10, H11, H12, H14, H15, H16 and H17": "1 C at 1.08 to 1.10 Å", "H13": "1 N at 1.03 Å, facing 1 O at 1.85 Å (N–H···O 161°)", "O1 and O3": "1 S at 1.43 Å", "O2": "1 C at 1.46 Å and 1 S at 1.59 Å (C–O–S 117°)", "O4": "2 C at 1.35 and 1.42 Å (116° apart)", "O5": "1 C at 1.22 Å", "N": "1 H at 1.03 Å, 1 C at 1.43 Å and 1 S at 1.63 Å (C–N–S 119°)", "S": "3 O (2 at 1.43 and 1 at 1.59 Å) and 1 N at 1.63 Å"}, "lowest_mixture_of_other_formulas": [{"formula": "H2O", "space_group": "R-3", "share_of_atoms": 0.441, "formation_energy_eV_per_atom": -1.067, "structure_is_from": "the Materials Project"}, {"formula": "C", "share_of_atoms": 0.272}, {"formula": "(NH4)2S", "space_group": "Fm-3m", "share_of_atoms": 0.121, "formation_energy_eV_per_atom": -0.377, "structure_is_from": "OQMD"}, {"formula": "CH4", "space_group": "I-43m", "share_of_atoms": 0.11, "formation_energy_eV_per_atom": -0.258, "structure_is_from": "the Materials Project"}, {"formula": "(NH4)2S5", "space_group": "P2_1/c", "share_of_atoms": 0.055, "formation_energy_eV_per_atom": -0.3, "structure_is_from": "the Materials Project"}], "energy_above_that_mixture_meV_per_atom": 204}, "measured": ["Measured at 150 K: a = 7.656 Å, b = 8.768 Å, c = 10.029 Å, α = 77.29°, β = 78.94° and γ = 69.36° (Feast et al., Chemical communications (Cambridge, England), 2010; COD 7105438). The relaxed volume is 5.5% smaller. In the measured cell, the relaxed fractional coordinates put every atom but H within 0.17 Å of its measured place, and every H within 0.32 Å. A measured place of H is often rough, above all where it was found with X-rays, which hardly see H and put it too near the atom that it is bonded to."], "notes_on_the_results": {"notes": ["DFT reaches this structure both by itself and after a learned potential has taken the relaxation's first steps. No distortion of lower symmetry was looked for, except any that an order of spins or orbitals brings, so the crystal may be unstable against one.", "Its volume ends 6% smaller than in the measured structure from which it began. The calculation leaves out thermal and zero-point expansion.", "The strongest bonds, judged by their lengths, form separate C₁₀H₁₇O₅NS groups, and the shortest contact between those is H–O at 1.85 Å. Between atoms other than H it is O–N at 2.84 Å.", "No moments survive from a start with parallel spins.", "The band gap is indirect, from the zone-boundary point k = (0, 0.5, 0.5) to the zone-boundary point k = (0, 0, 0.5). The least direct gap lies at the zone-boundary point k = (0, 0.5, 0.5). Here k is in the reciprocal axes of the conventional cell."]}, "run_times": {"relaxation_and_ground_state": ["The learned potential PET-MAD, first guess at the structure, which DFT may not use (68 atoms): 49 s on 4 vCPUs (AMD EPYC).", "r²SCAN+rVV10 single point, 2 runs (68 atoms, 18 k-points, spin-polarised): 14 to 16 s each on 16 vCPUs (AMD EPYC).", "r²SCAN+rVV10 relaxation, 3 runs (68 atoms): from 19 s (12 k-points, 12 steps) to 35 s (18 k-points, 17 steps) on 16 vCPUs (AMD EPYC), summing to 80 s.", "r²SCAN+rVV10 single point with band energies, 3 runs (68 atoms, 18 k-points): from 9 s (bands at 15 k-points) to 29 s (bands at 93 k-points) on 16 vCPUs (AMD EPYC), summing to 58 s.", "Together these used 48 vCPU-minutes."]}}